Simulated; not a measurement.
{"formula": "C14H11N3O2S", "space_group": "P-1", "property": "refractive index and optical absorption", "method": {"name": "r²SCAN+rVV10 by independent particles, moved to HSE06's gap, without excitons, local fields, phonons or spin–orbit coupling", "program": "dft", "known_error": "In our tests on three crystals of molecules or rare-gas atoms the refractive index was 6 to 9% too high, partly because their relaxed cells are denser than the measured ones."}, "notes": ["Local fields, which are strong in a molecule or a molecular ion, would lower the index most along its bonds, and can halve the birefringence, though they hardly changed a carbonate's.", "The onsets rest on HSE06's gap, which is too narrow in such crystals, and leave out excitons, which lower a real edge and so take back much of that error, or reverse it. In our two tests, that gap lay 0.3 and 0.4 eV above the measured edge of absorption.", "Coordinates of k are in the reciprocal axes of the conventional cell.", "The remaining notes are on the crystal's structure and ground state.", "In a crystal of molecules, the gap in r²SCAN+rVV10 was typically 35 to 45% narrower than by G₀W₀ in our tests."], "caution": "The crystal's structure or ground state is in some doubt; see the notes after the results.", "structure": {"cell": {"a": 3.914, "b": 8.006, "c": 20.22, "alpha": 90.14, "beta": 92.28, "gamma": 100.21}, "sites": [["C", "2i", 0.0284, 0.1156, 0.1607], ["C", "2i", 0.0719, 0.9923, 0.787], ["C", "2i", 0.1179, 0.9263, 0.9023], ["C", "2i", 0.1959, 0.3258, 0.0521], ["C", "2i", 0.2168, 0.2715, 0.4557], ["C", "2i", 0.2942, 0.4065, 0.4123], ["C", "2i", 0.2932, 0.1174, 0.4356], ["C", "2i", 0.3159, 0.1373, 0.7982], ["C", "2i", 0.3659, 0.0738, 0.9127], ["C", "2i", 0.3962, 0.3914, 0.7358], ["C", "2i", 0.4452, 0.3887, 0.3515], ["C", "2i", 0.443, 0.0994, 0.3746], ["C", "2i", 0.477, 0.7662, 0.6686], ["C", "2i", 0.4682, 0.1796, 0.8605], ["H", "2i", 0.0403, 0.0361, 0.2625], ["H", "2i", 0.097, 0.2894, 0.502], ["H", "2i", 0.0934, 0.4113, 0.0854], ["H", "2i", 0.2229, 0.2282, 0.1701], ["H", "2i", 0.2236, 0.3813, 0.003], ["H", "2i", 0.2364, 0.0072, 0.467], ["H", "2i", 0.3289, 0.7101, 0.1328], ["H", "2i", 0.3615, 0.7812, 0.7153], ["H", "2i", 0.4492, 0.3055, 0.0718], ["H", "2i", 0.4845, 0.1019, 0.9617], ["H", "2i", 0.4951, -0.0243, 0.3607], ["O", "2i", 0.0385, 0.8303, 0.957], ["O", "2i", 0.4289, 0.2299, 0.7419], ["N", "2i", 0.237, 0.5711, 0.4182], ["N", "2i", 0.3404, 0.6554, 0.3673], ["N", "2i", 0.4751, 0.5482, 0.3241], ["S", "2i", 0.2289, 0.5073, 0.7885]], "relaxed_in": "r²SCAN+rVV10", "starting_structure": "a measured one from the Crystallography Open Database"}, "values": {"refractive_index_at_long_wavelengths": 1.87, "electronic_permittivity": 3.5, "refractive_index_at_589_nm": 1.95, "refractive_index_at_589_nm_by_polarisation": {"at 24° from a": 1.66, "at 35° from b": 2.0, "at 40° from c": 2.16}, "birefringence_at_long_wavelengths": 0.416, "birefringence_at_589_nm": 0.504, "abbe_number": 12, "onset_of_direct_absorption_at_1_per_μm_eV": 2.79, "onset_above_band_gap_eV": 0.03, "onset_of_direct_absorption_at_10_per_μm_eV": 3.57, "direct_absorption_at_589_nm_per_μm": 0, "efficiency_of_an_ideal_solar_cell_0.5_μm_thick_by_direct_absorption_percent": 6.3}, "ground_state": {"method": "r²SCAN+rVV10", "program": "dft", "energy_above_hull_meV_per_atom": 314, "magnetic_order": "none"}, "notes_on_the_results": {"notes": ["Every transition is moved up by 0.76 eV, which makes the least direct gap 2.77 eV, as in HSE06. That is also its band gap, to within 0.02 eV.", "The transition across r²SCAN+rVV10's least direct gap, at the zone-boundary point k = (0, 0, 0.5), is forbidden or nearly so: its Kane energy 2|p|²/m is under 0.01 eV. The first transition at that point whose mean Kane energy is 1 eV or more lies 0.84 eV higher.", "Some polarisation reaches 1 per μm at 2.77 eV, and at 4.03 eV all of them do, a spread of 1.26 eV. The first polarisation lies at 48° from b and the last at 51° from a, 67° apart.", "Up to 10 eV, the mean ε₂, smoothed by 0.1 eV, has peaks of 2.4 at 4.0 eV, 4.1 at 5.6 eV, 3.3 at 6.2 eV and 3.7 at 6.7 eV.", "Sunlight (AM1.5G) offers 3.4 mA/cm² above the band gap of 2.76 eV, of which a film 500 nm thick on a mirror, with no reflection at its front, absorbs 2.8. With only the radiative loss of a perfect absorber with that gap, a film's efficiency would be 6.3%.", "The remaining notes are on the crystal's structure and ground state.", "Its volume ends 8% smaller and its cell's a ends 7% shorter than in the measured structure from which it began. The calculation leaves out thermal and zero-point expansion."]}, "run_times": {"this_property": ["HSE06 single point with band energies (62 atoms, 18 k-points, bands at 6 k-points): 21 s on 32 vCPUs (AMD EPYC).", "r²SCAN+rVV10 single point with independent-particle optics (62 atoms, 30 k-points, 250 bands, k·p interpolation between the k-points): 81 s on 16 vCPUs (Intel Xeon).", "r²SCAN+rVV10 single point with independent-particle optics (62 atoms, 30 k-points, 1 k-point for the optics, 81 empty bands): 59 s on 16 vCPUs (Intel Xeon).", "Together these used 49 vCPU-minutes."]}}